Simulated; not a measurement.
{"formula": "YBiO4", "space_group": "P2/c", "property": "pair of antisites", "of": {"defect": "Bi and Y on each other's sites", "charge": 0}, "method": {"name": "r²SCAN supercell, relaxed in a fixed cell", "program": "dft", "known_error": "It wasn't checked against measurement; in our tests larger cells changed it by up to 0.52 eV, and may change it by more where the two atoms aren't neighbours or leave their sites."}, "notes": ["Two nearby atoms of unlike elements, from among Bi and Y, were exchanged in a supercell of 96 atoms that repeats every 11.0 Å, and all atoms were relaxed in the fixed cell.", "Only the neutral defect was calculated, though in a crystal with a gap a charged one may cost less.", "The values leave out spin–orbit coupling.", "The remaining notes are on the crystal's structure and ground state.", "The gap in r²SCAN is typically 20 to 30% too narrow, by our tests."], "structure": {"cell": {"a": 5.251, "b": 5.509, "c": 5.469, "beta": 94.39}, "sites": [["Y", "2e", 0, 0.2341, 0.25], ["Bi", "2f", 0.5, 0.7147, 0.25], ["O", "4g", 0.2442, 0.0593, 0.5709], ["O", "4g", 0.2529, 0.4508, 0.9779]], "relaxed_in": "r²SCAN", "starting_structure": "a calculated one, made by putting other elements into a structure from the Materials Project or the Crystallography Open Database and relaxing it with the learned potential PET-OMat"}, "values": {"energy_to_exchange_two_nearby_atoms_eV": 1.58}, "ground_state": {"method": "r²SCAN", "program": "dft", "energy_above_hull_meV_per_atom": 0, "magnetic_order": "none"}, "notes_on_the_results": {"notes": ["The cheapest pair is Bi–Y (3.88 Å), whose exchange takes 1.58 eV.", "The mean distance to the atoms that were nearest to each site goes from 2.05 to 2.22 Å with Y on Bi's site (4 O) and from 2.37 to 2.25 Å with Bi on Y's site (8 O, which end at 2.09 to 2.38 Å). The only distance that shortens by 0.4 Å or more, to under 3.6 Å, is Bi–O, from 2.97 to 2.34 Å.", "The crystal's gap in r²SCAN is 1.18 eV, and the swap leaves no level deep in it, and no free electrons or holes.", "A learned potential (PET-OMat) gave DFT its first guesses, and found no other low minimum by pushing the atoms around this pair, leaving aside any in which it goes back. Also relaxed: Bi–Y (3.65 Å), 0.01 eV higher; Bi–Y (3.94 Å), 0.16 eV higher; Bi–Y (3.73 Å), 0.20 eV higher."]}, "run_times": {"this_property": ["The learned potential PET-OMat, relaxations of a supercell with an antisite pair (96 atoms, 4 defect positions): 1.9 min on 16 vCPUs (AMD EPYC).", "r²SCAN relaxation in a fixed cell, 5 runs (96 atoms, 4 k-points): from 25 s (5 steps) to 41 s (7 steps) on 16 vCPUs (AMD EPYC), summing to 2.6 min.", "r²SCAN single point, 10 runs (96 atoms): from 27 s (4 k-points, spin-polarised) to 50 s (16 k-points) on 16 vCPUs (AMD EPYC), summing to 6.0 min.", "r²SCAN single point, 2 runs (12 atoms): 8 s (32 k-points) and 14 s (128 k-points) on 4 vCPUs (AMD EPYC).", "Together these used 2.8 vCPU-hours.", "Its runs, timed or not, include those on the perfect crystal."]}}